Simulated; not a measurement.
{"series": "Capture at the (-2/-3) level of Co on a cation's site, in several hosts", "what_changes": "the host", "about": "These values are gathered from the members' own records, and the series may have further members that aren't given here. A pair of members is compared in the methods that have both. The methods disagree on it if two put it in opposite orders, each by more than any stated margin, and it's otherwise too close to tell if one is within that margin. Signs are counted likewise. A percentage is null where the mean size is within the margin. Agreement between methods doesn't show that they're right.", "quantities": [{"quantity": "the level above the valence band, in eV", "methods_and_checks": ["DFT, in supercells of 120 to 224 sites, with the screened hybrid HSE06, r²SCAN with 1/ε∞ of exact exchange (DD-r²SCAN), the middle-range hybrid HISS and plain r²SCAN. Each has its own band edges and its own curves, along the line between the two charges' minima. A small v is a vacancy. HSE06's levels passed their lab check, missing 55 measured ones, mostly in Si, Ge and GaN, by 0.13 eV on average (10% of the gap), while HISS's and r²SCAN's failed it. HSE06's differences within a host missed by 0.14 eV, nearly their own mean size, its only three in oxides were about 0.4 eV too shallow, and no gate oxide or silicon nitride was checked."], "members": [{"member": "Co_La in hexagonal La₂O₃", "note": "Its own record has further notes. In Co_La(-2), Co has left its site. In Co_La(-3), Co has left its site.", "HSE06": 4.93, "DD-r²SCAN": 5.57, "HISS": 5.64, "r²SCAN": 4.12}, {"member": "Co_Hf in Hf₀.₅Zr₀.₅O₂ in hafnia's polar orthorhombic form, with Hf and Zr in alternate (001) planes", "note": "Its own record has further notes.", "HSE06": 5.48, "DD-r²SCAN": 6.01, "HISS": 6.28, "r²SCAN": 4.25}, {"member": "Co_Hf in hafnon, HfSiO₄", "note": "Its own record has further notes.", "HSE06": 7.14, "DD-r²SCAN": 8.18, "HISS": 7.89, "r²SCAN": 5.97}], "agreement": {"margin": 0.03, "all methods": {"on_each_member's_sign": {"agree": 3, "disagree": 0}, "on_each_pair's_order": {"agree": 3, "disagree": 0}}, "DD-r²SCAN against HSE06": {"on_each_member's_sign": {"agree": 3, "disagree": 0}, "on_each_pair's_order": {"agree": 3, "disagree": 0}, "mean_difference": 0.737, "mean_absolute_difference_as_percent_of_the_mean_size": 12.6, "mean_absolute_difference_in_changes_between_members_as_percent_of_their_mean_size": 23.1}, "HISS against HSE06": {"on_each_member's_sign": {"agree": 3, "disagree": 0}, "on_each_pair's_order": {"agree": 3, "disagree": 0}, "mean_difference": 0.753, "mean_absolute_difference_as_percent_of_the_mean_size": 12.9, "mean_absolute_difference_in_changes_between_members_as_percent_of_their_mean_size": 4.1}, "r²SCAN against HSE06": {"on_each_member's_sign": {"agree": 3, "disagree": 0}, "on_each_pair's_order": {"agree": 3, "disagree": 0}, "mean_difference": -1.07, "mean_absolute_difference_as_percent_of_the_mean_size": 18.3, "mean_absolute_difference_in_changes_between_members_as_percent_of_their_mean_size": 19.0}}}, {"quantity": "the mean of the two charges' relaxation energies, in eV", "methods_and_checks": ["DFT, in supercells of 120 to 224 sites, with the screened hybrid HSE06, r²SCAN with 1/ε∞ of exact exchange (DD-r²SCAN), the middle-range hybrid HISS and plain r²SCAN. Each has its own band edges and its own curves, along the line between the two charges' minima. A small v is a vacancy. These missed their lab check: 20 in HSE06, mostly in GaN, were too large by 0.17 eV on average (53% of their mean), as an offset and not a factor, though changes within a host were good to 28%."], "members": [{"member": "Co_La in hexagonal La₂O₃", "note": "Its own record has further notes. In Co_La(-2), Co has left its site. In Co_La(-3), Co has left its site. r²SCAN's rests on an extended curve.", "HSE06": 1.06, "DD-r²SCAN": 1.1, "HISS": 1.13, "r²SCAN": 0.95}, {"member": "Co_Hf in Hf₀.₅Zr₀.₅O₂ in hafnia's polar orthorhombic form, with Hf and Zr in alternate (001) planes", "note": "Its own record has further notes. HSE06's and DD-r²SCAN's rest on an extended curve. In r²SCAN the relaxation energy of Co_Hf(-3) is from a calculated point that the curves leave out, where the carrier has partly spread.", "HSE06": 1.16, "DD-r²SCAN": 1.16, "HISS": 1.16, "r²SCAN": 1.01}, {"member": "Co_Hf in hafnon, HfSiO₄", "note": "Its own record has further notes. HSE06's and r²SCAN's rest on an extended curve.", "HSE06": 1.09, "DD-r²SCAN": 1.11, "HISS": 1.08, "r²SCAN": 0.93}], "agreement": {"margin": 0.03, "all methods": {"on_each_member's_sign": {"agree": 3, "disagree": 0}, "on_each_pair's_order": {"disagree": 0, "too_close_to_tell": 2}}, "DD-r²SCAN against HSE06": {"on_each_member's_sign": {"agree": 3, "disagree": 0}, "on_each_pair's_order": {"agree": 2, "disagree": 0}, "mean_difference": 0.02, "mean_absolute_difference_as_percent_of_the_mean_size": 1.8, "mean_absolute_difference_in_changes_between_members_as_percent_of_their_mean_size": 40.0}, "HISS against HSE06": {"on_each_member's_sign": {"agree": 3, "disagree": 0}, "on_each_pair's_order": {"disagree": 0, "too_close_to_tell": 2}, "mean_difference": 0.02, "mean_absolute_difference_as_percent_of_the_mean_size": 2.4, "mean_absolute_difference_in_changes_between_members_as_percent_of_their_mean_size": 80.0}, "r²SCAN against HSE06": {"on_each_member's_sign": {"agree": 3, "disagree": 0}, "on_each_pair's_order": {"agree": 2, "disagree": 0}, "mean_absolute_difference_as_percent_of_the_mean_size": 12.7, "mean_absolute_difference_in_changes_between_members_as_percent_of_their_mean_size": 50.0}}}, {"quantity": "the classical barrier to capturing an electron, in eV, where the level is in the gap and the curves give one under 2.5", "methods_and_checks": ["DFT, in supercells of 120 to 224 sites, with the screened hybrid HSE06, r²SCAN with 1/ε∞ of exact exchange (DD-r²SCAN), the middle-range hybrid HISS and plain r²SCAN. Each has its own band edges and its own curves, along the line between the two charges' minima. A small v is a vacancy. These missed their lab check: half of 16 in HSE06 were 0.12 to 2.3 eV where the measured activation energy is under 0.09, so a high one doesn't show that the real capture is slow."], "members": [{"member": "Co_La in hexagonal La₂O₃", "note": "Its own record has further notes. In Co_La(-2), Co has left its site. In Co_La(-3), Co has left its site.", "DD-r²SCAN": 0.09}, {"member": "Co_Hf in Hf₀.₅Zr₀.₅O₂ in hafnia's polar orthorhombic form, with Hf and Zr in alternate (001) planes", "note": "Its own record has further notes. r²SCAN's rests on an extended curve."}, {"member": "Co_Hf in hafnon, HfSiO₄", "note": "Its own record has further notes. r²SCAN's rests on an extended curve."}]}]}